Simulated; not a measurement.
{"formula": "LaNiPdAl", "space_group": "P-3m1", "property": "orbital make-up of the electronic states", "method": {"name": "r²SCAN, with Löwdin's projections of the states", "program": "our DFT code", "known_error": "In our tests on 61 crystals, our DFT code and VASP agreed within 0.05 eV on a centre and 1 point on a share nine times in ten, but another choice of orbitals often changes a share by 10 to 60% of itself, and typically moves a centre by 0.1 eV, or by 0.3 for an early metal's d and 0.7 for a metal's p."}, "notes": ["Our DFT code projects the states on free atoms' orbitals, made orthogonal by Löwdin's method, and our own script averages over energy, so counts and shares are approximate.", "A shell's centre is the mean energy of the middle 80% of its filled states, over all its element's atoms, and its marks are the means around their 10% and 90% points. Its count includes its share of the bonds, so a formally empty shell has one too.", "Energies are from the Fermi level, and states are counted down to −12 eV, or −17 for La 5d and Al 3p. A shell may have gaps between its marks, so its centre is a mean and needn't be a level. Weight in a distant band can pull a mark far out, and the centre too.", "Densities of states are of both spins, and are converged to about 5%, except beside narrow peaks and in dips. Those at the Fermi level are averaged over about 0.1 eV, so beside a steep edge they take in its tail.", "The rest of the states lies in shells that aren't named, such as most elements' outer s, or in no orbital, as between the atoms. Most metals' empty p shells aren't projected on, so their neighbours' counts and shares take in part of that weight.", "The d shell of La is wide enough to take in part of the neighbours' states, so its weight in the filled states and at the Fermi level can be too high.", "The f shell of La is empty in the free atom, so its count is mixed in from other states, and its weight in the filled states and at the Fermi level depends much on the projection."], "structure": {"cell": {"a": 4.297, "c": 9.858}, "sites": [["La", "2d", "1/3", "2/3", 0.2372], ["Ni", "2d", "1/3", "2/3", 0.9596], ["Pd", "2d", "1/3", "2/3", 0.5662], ["Al", "1a", 0, 0, 0], ["Al", "1b", 0, 0, 0.5]], "relaxed_in": "r²SCAN", "starting_structure": "a calculated one from the Open Quantum Materials Database"}, "values": {"filled_shells": {"La 5d": {"electrons_per_atom": 2.1, "centre_eV": -2.45, "lower_mark_eV": -5.5, "upper_mark_eV": -0.4}, "La 4f": {"electrons_per_atom": 0.2, "centre_eV": -1.96, "lower_mark_eV": -4.1, "upper_mark_eV": -0.3}, "Ni 3d": {"electrons_per_atom": 8.9, "centre_eV": -1.9, "lower_mark_eV": -3.1, "upper_mark_eV": -1.0}, "Pd 4d": {"electrons_per_atom": 9.3, "centre_eV": -3.62, "lower_mark_eV": -5.0, "upper_mark_eV": -2.4}, "Al 3p": {"electrons_per_atom": 2.2, "centre_eV": -2.84, "lower_mark_eV": -5.1, "upper_mark_eV": -0.5}}, "states_at_the_fermi_level_per_eV_per_atom": 0.54, "mean_states_per_eV_per_atom_in_ranges_from_the_fermi_level": {"−1.5 to 0 eV": 0.85, "−0.3 to 0 eV": 0.46, "0 to 0.3 eV": 0.67, "0 to 1.5 eV": 0.65}, "shares_at_the_fermi_level_percent": {"La 5d": 29, "Al 3p": 25, "Ni 3d": 18, "Pd 4d": 6, "La 4f": 4, "the rest": 18}, "states_at_the_fermi_level_per_eV_per_atom_of_its_element": {"La 5d": 0.63, "La 4f": 0.083, "Ni 3d": 0.39, "Pd 4d": 0.13, "Al 3p": 0.54}}, "ground_state": {"method": "r²SCAN", "program": "our DFT code", "energy_above_hull_meV_per_atom": 71, "magnetic_order": "none"}, "notes_on_the_results": {"notes": ["Within 1.5 eV of the Fermi level the density of states, per eV and atom and averaged over about 0.1 eV, is highest (1.94) at −1.20 eV. It stays above half of that from −1.68 to −1.02 eV, which reaches beyond those 1.5 eV. Within 1.5 eV of the Fermi level it is lowest (0.27) at +1.30 eV."]}, "run_times": {"this_property": ["Our DFT code, r²SCAN single point with density of states (8 atoms, 400 k-points, 2,268-point k-mesh for the density of states): 18 s on 16 vCPUs (AMD EPYC)."]}}